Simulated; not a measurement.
{"formula": "Ag7PS6", "space_group": "P2_13", "property": "surface energy and band edges", "of": {"face": "(1 1 1)", "terminations": ["S (out of Ag3S), with 3 Ag at 0.69 Å and Ag at 2.40 Å beneath it as cut", "3 S, with 6 Ag at 0.37 Å, 3 Ag at 0.47 Å, 3 Ag (out of Ag3S) at 0.80 Å and 4 S at 1.16 Å beneath it as cut"]}, "method": {"name": "r²SCAN on a slab, with HSE06 for the band edges that are marked so", "program": "dft", "known_error": "In our tests on ten faces, ionisation energies were on average 0.4 eV off in HSE06 and 0.8 in r²SCAN, and up to 1.1 and 1.7 too low (MgO), and seven faces' affinities 0.3 and 0.4 eV off on average, and up to 0.9 and 1.2; the surface energy is untested."}, "notes": ["The cut isn't flat, but goes round some atoms.", "The slab's two sides differ, so its energy and stress are their means, and any pair of numbers is in the order of the terminations.", "The slab is bare and stoichiometric. A learned potential (PET-OMat) chose its cut and starting positions, from which r²SCAN relaxed it, with its middle held. A reconstruction may have been missed.", "The remaining notes are on the crystal's structure and ground state.", "r²SCAN puts Cu's and Ag's filled d levels too high, so such a compound's gap is typically 0.6 to 1.1 eV too narrow, and can close."], "caution": "Some of these results are doubtful; see the notes after them.", "structure": {"cell": {"a": 10.433}, "sites": [["Ag", "4a", 0.0983, 0.0983, 0.0983], ["Ag", "12b", 0.016, 0.3499, 0.3226], ["Ag", "12b", 0.0265, 0.762, 0.7608], ["P", "4a", 0.4982, 0.4982, 0.4982], ["S", "4a", 0.2317, 0.2317, 0.2317], ["S", "4a", 0.6132, 0.6132, 0.6132], ["S", "4a", 0.9655, 0.9655, 0.9655], ["S", "12b", 0.1065, 0.6219, 0.1153]], "relaxed_in": "r²SCAN", "starting_structure": "a calculated one from the Materials Project", "slab": {"atoms": 168, "thickness_A": 18.1, "surface_cell": {"a": 14.75, "b": 14.75, "gamma": 60.0}}}, "values": {"mean_surface_energy_J_per_m2": 0.32, "ionisation_energy_eV": [5.55, 5.54], "electron_affinity_eV": [4.21, 4.2], "ionisation_energy_hse06_eV": [5.97, 5.95], "electron_affinity_hse06_eV": [4.0, 3.98], "mean_tensile_surface_stress_averaged_over_directions_N_per_m": 0.0, "outer_atoms_move_out_from_slab_middle_A": [{"S": 0.04}, {"S": 0.18}]}, "ground_state": {"method": "r²SCAN", "program": "dft", "energy_above_hull_meV_per_atom": 0, "magnetic_order": "none"}, "notes_on_the_results": {"notes": ["Relaxing moves Ag atoms by up to 1.2 Å, so the values are of a face that has rearranged, and may no longer end as it was cut.", "The cut breaks 9.5 Ag–S (2.51 to 2.78 Å) bonds per nm², besides 4.8 Ag–Ag (2.95 to 2.99 Å) and 3.2 Ag–S (3.08 Å) contacts, for the two new faces together."]}, "run_times": {"this_property": ["The learned potential PET-OMat, first guess at the structure, which DFT may not use (56 atoms): 18 s on 4 vCPUs (AMD EPYC).", "The learned potential PET-OMat, screening and relaxations of candidate slabs, 4 runs: from 3.5 min (at most 128 atoms, 1 face) to 7.0 min (at most 200 atoms, 4 faces) on 16 vCPUs, summing to 19 min.", "r²SCAN relaxation in a fixed cell, 9 runs (4 k-points, cell with vacuum): from 78 s (56 atoms, 6 steps) to 7.4 min (112 atoms, 12 steps) on 16 vCPUs (Intel Xeon), summing to 36 min.", "r²SCAN single point, 16 runs: from 17 s (56 atoms, 4 k-points, cell with vacuum) to 10 min (56 atoms, 176 k-points) on 16 vCPUs, summing to 37 min.", "r²SCAN single point, 3 runs (56 atoms): from 66 s (16 k-points) to 2.1 min (12 k-points) on 4 vCPUs (Intel Xeon), summing to 5.0 min.", "r²SCAN single point with band energies, 5 runs: from 58 s (56 atoms, 3×3×3 k-mesh, bands at 1 k-point) to 18 min (168 atoms, 4 k-points, bands at 12 k-points, cell with vacuum) on 16 vCPUs (Intel Xeon), summing to 37 min.", "r²SCAN single point with band energies (56 atoms, 2×2×2 k-mesh, bands at 1 k-point): 57 s on 4 vCPUs (Intel Xeon).", "HSE06 single point with band energies (56 atoms, 4 k-points, bands at 2 k-points): 1.7 min on 32 vCPUs (Intel Xeon).", "HSE06 single point, 3 runs (cell with vacuum): from 3.9 min (112 atoms, 1 k-point) to 8.8 min (112 atoms, 2 k-points) on 16 vCPUs (Intel Xeon), summing to 17 min.", "Together these used 40 vCPU-hours.", "These runs were for 6 cuts of its faces together."]}}